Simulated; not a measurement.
{"material": "amorphous Ga₁₇Te₇₇Se₆", "nominal_atomic_percent": {"Ga": 17.0, "Se": 6.0, "Te": 77.0}, "how_its_cells_were_made": "A learned potential (a NEP) cooled 6 melts of about 100 atoms (starting temperature 1200 K) at 0.7 K/ps, under 0.3 GPa, and another, PET-MAD, annealed them. VASP, in r²SCAN+rVV10 without spin, then relaxed each glass's atoms and volume at 0 K. The melts were cooled under a load, which was chosen to bring six trial glasses near their measured densities. So fast a quench leaves more disorder than a real glass has, and the composition may really crystallise or unmix.", "cell": "Number 3 of 6. One cell's values scatter about the glass's.", "atoms_in_the_cell": {"Ga": 16, "Se": 6, "Te": 75}, "structure": {"method": "A learned potential's quench, last relaxed in r²SCAN+rVV10 by our DFT code.", "cubic_cell_side_angstrom": 15.022, "positions_angstrom": {"Ga": [[7.74, 2.55, 11.4], [1.87, 6.88, 5.28], [5.16, 10.71, 13.68], [13.44, 1.57, 3.89], [6.81, 8.49, 4.1], [1.47, 1.18, 11.47], [6.14, 14.22, 12.86], [9.39, 14.47, 11.67], [14.59, 12.73, 4.53], [4.29, 5.9, 2.8], [7.11, 11.33, 7.4], [12.79, 6.25, 5.4], [14.57, 8.16, 7.77], [2.76, 12.78, 10.87], [8.62, 1.26, 0.14], [5.82, 5.29, 6.23]], "Se": [[9.47, 1.6, 12.92], [8.06, 12.81, 12.69], [2.88, 7.74, 3.3], [1.65, 8.68, 6.77], [6.48, 6.05, 3.97], [4.13, 12.83, 12.99]], "Te": [[12.58, 8.68, 6.14], [12.25, 5.18, 11.93], [5.81, 0.91, 10.99], [9.28, 14.85, 9.05], [11.83, 13.57, 11.55], [13.92, 10.44, 3.44], [6.29, 13.8, 7.34], [3.54, 10.84, 9.24], [12.58, 14.35, 5.02], [6.12, 9.24, 11.73], [3.07, 9.27, 14.65], [14.85, 7.65, 0.93], [14.6, 2.26, 9.94], [6.17, 2.68, 6.59], [10.82, 9.09, 14.46], [4.23, 11.47, 4.41], [0.67, 5.42, 14.59], [10.69, 5.54, 3.9], [2.7, 15.0, 9.56], [9.33, 4.62, 6.18], [10.26, 14.93, 1.72], [12.87, 9.23, 11.97], [0.56, 14.74, 13.44], [13.93, 13.25, 8.71], [0.42, 12.38, 12.04], [9.68, 11.01, 7.42], [8.31, 0.19, 3.76], [6.85, 11.18, 0.63], [3.22, 3.65, 3.66], [13.43, 0.7, 7.58], [10.56, 5.85, 9.73], [9.24, 7.36, 7.1], [6.61, 4.85, 11.86], [3.48, 13.09, 6.81], [5.23, 9.62, 2.27], [10.38, 10.1, 11.06], [14.61, 11.54, 0.97], [14.44, 1.47, 1.51], [4.69, 5.88, 0.18], [14.71, 5.79, 8.84], [9.86, 1.6, 5.56], [2.57, 2.12, 0.29], [0.47, 11.9, 6.88], [8.94, 7.68, 11.16], [14.93, 5.38, 4.09], [9.38, 11.49, 4.7], [9.31, 2.57, 9.24], [3.17, 4.92, 6.5], [11.19, 2.79, 3.0], [5.79, 2.38, 3.84], [9.3, 9.01, 3.54], [4.48, 3.94, 10.03], [10.64, 11.66, 0.48], [1.76, 6.38, 12.1], [1.35, 14.07, 3.09], [12.13, 7.33, 1.18], [6.29, 0.01, 0.41], [8.88, 5.42, 13.99], [6.13, 11.49, 10.01], [2.31, 11.63, 1.08], [5.47, 9.56, 6.2], [6.58, 7.02, 8.06], [7.1, 7.27, 0.11], [12.92, 3.76, 0.84], [12.58, 4.63, 7.52], [1.46, 9.16, 12.3], [3.49, 6.38, 9.11], [8.31, 3.69, 1.13], [14.48, 9.93, 9.77], [2.5, 0.28, 5.27], [2.8, 3.16, 12.62], [12.53, 2.46, 11.75], [12.37, 13.49, 14.25], [5.32, 2.71, 0.39], [14.81, 2.97, 5.67]]}}, "density": {"method": "The volume that VASP's r²SCAN+rVV10 gave after the learned potential's quench.", "known_error": "It was about 4% under the measured density in 32 chalcogenide glasses and films.", "g_per_cm3": 5.47}, "thermal_conductivity": {"method": "Calculated by the harmonic theory of Allen and Feldman, in r²SCAN+rVV10 without spin, by our plane-wave PAW DFT code. That relaxed the cell's atoms again at its volume, to 0.003 eV/Å, and found its force constants by perturbation theory, at 420 eV and Γ. They were interpolated to 4×4×4 wavevectors. The long-ranged forces of the Born charges are left out in this cell, where the filled and empty levels at that k-point, which may be a defect's, lie within 0.5 eV, and the levels there are smeared by 0.05 eV. A mode's diffusivity sums its couplings to the others by the heat flux, and we gave that sum's delta function a Gaussian's standard deviation of 0.28 meV, which is four spacings of the lower half of the modes. The modes have Bose–Einstein statistics, and the structure is frozen at every temperature. Anharmonicity, the long free paths of sound waves, any electrons' heat and a film's interfaces are left out.", "known_error": "It usually reads low, and it failed its check on changes. For about 35 chalcogenide glasses and films at room temperature, it gave a median of about 0.75 of the measured value, and 0.6 to 1.15 for eight in ten. Most bulk selenides read about 0.7, as did Ge₂Sb₂Te₅, the best-measured film, while one laboratory's films and two Te-rich glasses mostly read high. It followed the changes among bulk Ge–Ga–Se glasses, but among like tellurides it did worse than assuming none. Other temperatures are unchecked, and many such glasses soften or crystallise below 600 K.", "at_300_k_w_per_m_k": 0.123, "along_x_y_and_z_at_300_k_w_per_m_k": [0.123, 0.118, 0.127], "by_temperature_w_per_m_k": {"100 K": 0.116, "150 K": 0.12, "200 K": 0.122, "250 K": 0.122, "300 K": 0.123, "400 K": 0.123, "500 K": 0.123, "600 K": 0.123}}, "run_times": ["r²SCAN+rVV10 relaxation, perturbation theory and Allen–Feldman sums in our DFT code (97 atoms): 4,315 s on 16 vCPUs (AMD EPYC)."]}